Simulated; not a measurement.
{"formula": "K2PbZrTe4", "space_group": "P2/m", "property": "electric field gradients and quadrupole couplings", "method": {"name": "r²SCAN+rVV10", "program": "dft", "known_error": "In our tests on 74 crystals, 83 quadrupole couplings of various elements lay typically 10% from the measured ones, and within 25% four times in five, though small ones can be far off."}, "notes": ["The gradients are for atoms at rest. Vzz is the tensor's principal value of largest size. A coupling is the size of eQVzz/h, for the isotope's tabulated quadrupole moment Q (Stone, IAEA, INDC(NDS)-0833, 2021). A site's number counts its element's sites in the structure's order.", "Spin–orbit coupling is left out, which can move the gradients at and beside Pb and Te. In our tests it moved some heavy elements' by next to nothing, and Bi's in Bi₂Se₃ by over half.", "We haven't compared a gradient at Pb with measurement, so the known error doesn't cover it.", "The remaining notes are on the crystal's structure and ground state.", "Without spin–orbit coupling, the gap in r²SCAN+rVV10 of a compound of Pb, Bi or Po can be far wider than the real one, as it is in PbTe and Bi₂Te₃.", "With spin–orbit coupling a gap in r²SCAN+rVV10 is usually too narrow, so it needn't be nearer the real one than the gap without."], "caution": "Some of these results are doubtful; see the notes after them.", "structure": {"cell": {"a": 7.883, "b": 4.39, "c": 8.37, "beta": 106.66}, "sites": [["K", "1a", 0, 0, 0], ["K", "1e", 0.5, 0.5, 0], ["Pb", "1f", 0, 0.5, 0.5], ["Zr", "1g", 0.5, 0, 0.5], ["Te", "2m", 0.264, 0, 0.711], ["Te", "2n", 0.2858, 0.5, 0.2976]], "relaxed_in": "r²SCAN+rVV10", "starting_structure": "a calculated one from the Alexandria database"}, "values": {"sites": {"K1": {"Vzz_1e21_V_per_m2": 0.73, "asymmetry": 0.87, "Vzz_axis": "along b", "isotope": "39K", "quadrupole_coupling_size_MHz": 1.07, "highest_NQR_line_MHz": 0.598}, "K2": {"Vzz_1e21_V_per_m2": -1.05, "asymmetry": 0.15, "Vzz_axis": "at 53° to its shortest bond (to Te)", "isotope": "39K", "quadrupole_coupling_size_MHz": 1.53, "highest_NQR_line_MHz": 0.766}, "Pb": {"Vzz_1e21_V_per_m2": 4.93, "asymmetry": 0.13}, "Zr": {"Vzz_1e21_V_per_m2": -5.86, "asymmetry": 0.04, "isotope": "91Zr", "quadrupole_coupling_size_MHz": 24.9, "highest_NQR_line_MHz": 7.48}, "Te1": {"Vzz_1e21_V_per_m2": 5.05, "asymmetry": 0.9}, "Te2": {"Vzz_1e21_V_per_m2": -5.59, "asymmetry": 0.45}}}, "ground_state": {"method": "r²SCAN+rVV10", "program": "dft", "energy_above_hull_meV_per_atom": 0, "magnetic_order": "none"}, "notes_on_the_results": {"notes": ["Where the asymmetry is near 1, Vzz's sign and axis say little."]}, "run_times": {"this_property": ["r²SCAN+rVV10 single point with electric field gradients (8 atoms, 140 k-points): 14 s on 4 vCPUs (AMD EPYC)."]}}